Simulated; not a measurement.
{"formula": "MoN", "space_group": "Pnma", "property": "band gap", "method": {"name": "HSE06, without phonons or spin–orbit coupling", "program": "dft", "known_error": "In our tests HSE06 closed several narrow gaps, of up to 0.3 eV, and an optical one of 0.75 eV. A zero can also be false where the real crystal has a lower symmetry."}, "notes": ["The calculation keeps the crystal's symmetry, so it could miss a gap that needs orbitals or charges to order, or atoms to pair.", "The remaining notes are on the crystal's structure and ground state.", "A measured crystal that otherwise matches it is reported with a distortion to a lower symmetry, which the calculated one lacks."], "structure": {"cell": {"a": 5.617, "b": 2.854, "c": 5.018}, "sites": [["Mo", "4c", 0.0022, 0.25, 0.2221], ["N", "4c", 0.2333, 0.25, 0.582]], "relaxed_in": "r²SCAN", "starting_structure": "a guess, made by putting other elements into a known structure and scaling its cell"}, "values": {"band_gap_eV": 0.0}, "measured": ["Measured on MoN (P63mc): band gap 0 eV (a metal, no gap).", "Measured on MoN (phase not stated): band gap 0 eV (a metal, no gap)."], "ground_state": {"method": "r²SCAN", "program": "dft", "energy_above_hull_meV_per_atom": 30, "band_gap_eV": 0.0, "magnetic_order": "none"}, "run_times": {"this_property": ["HSE06 single point with band energies (8 atoms, 250 k-points, bands at 7 k-points): 89 s on 16 vCPUs (AMD EPYC).", "HSE06 single point (8 atoms, 250 k-points): 23 s on 16 vCPUs (AMD EPYC).", "Together these used 30 vCPU-minutes."]}}